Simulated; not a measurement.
{"formula": "Ca[B(OH)4]2·2H2O", "space_group": "P2/c", "property": "Bader charges", "method": {"name": "r²SCAN+rVV10, with Bader's analysis of the density", "program": "our DFT code", "known_error": "In our tests on over 100 crystals, our DFT code's and VASP's mean charges of an element differed by 0.01 e in the median, and by about 0.3 e at most, in perchlorates, where our DFT code's match a calculation with all the electrons."}, "notes": ["Sites are numbered by element in the order of the structure's list, and are given only where an element's atoms differ by 0.05 e or more.", "A Bader charge is not an oxidation state: in a salt it's usually smaller, and in an alloy it also counts how the atoms share the space.", "Our own script averages the atoms' charges, and gives any maximum of the density on a bond between two like atoms of a non-metal or metalloid to those atoms.", "The remaining notes are on the crystal's structure and ground state.", "The gap in r²SCAN+rVV10 is typically 20 to 30% too narrow, by our tests."], "structure": {"cell": {"a": 7.819, "b": 6.522, "c": 7.876, "beta": 104.43}, "sites": [["Ca", "2e", 0, 0.033, 0.25], ["H", "4g", 0.085, 0.3406, 0.0135], ["H", "4g", 0.2161, 0.4803, 0.2495], ["H", "4g", 0.3391, 0.1623, 0.8077], ["H", "4g", 0.3554, 0.2313, 0.4148], ["H", "4g", 0.3672, 0.3278, 0.0788], ["H", "4g", 0.3764, 0.0897, 0.1001], ["B", "4g", 0.1846, 0.2733, 0.5705], ["O", "4g", 0.0078, 0.225, 0.9646], ["O", "4g", 0.2286, 0.4817, 0.6336], ["O", "4g", 0.2279, 0.2532, 0.4007], ["O", "4g", 0.2718, 0.1129, 0.6931], ["O", "4g", 0.421, 0.2046, 0.0422]], "relaxed_in": "r²SCAN+rVV10", "starting_structure": "a measured one from the Crystallography Open Database"}, "values": {"mean_charges_e": {"Ca": 1.65, "H": 0.63, "B": 2.44, "O": -1.41}, "charges_of_unlike_sites_e": {"O1": -1.46, "O2": -1.42, "O3": -1.45, "O4": -1.45, "O5": -1.26}, "mean_basin_volumes_Å3": {"Ca": 11.6, "H": 1.8, "B": 1.2, "O": 15.8}}, "ground_state": {"method": "r²SCAN+rVV10", "program": "our DFT code", "energy_above_hull_meV_per_atom": 3, "magnetic_order": "none"}, "notes_on_the_results": {"notes": ["The remaining notes are on the crystal's structure and ground state.", "Its volume ends 6% smaller than in the measured structure from which it began. The calculation leaves out thermal and zero-point expansion."]}, "run_times": {"this_property": ["Our DFT code, r²SCAN+rVV10 single point with Bader charges (50 atoms, 90 k-points): 35 s on 16 vCPUs (Intel Xeon)."]}}